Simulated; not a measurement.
{"formula": "CuZnCoF6", "space_group": "C2/c", "property": "magnetic ordering temperature, exchange couplings and magnons", "method": {"name": "r²SCAN+U (U = 2.3 eV on Co) fit to collinear orders' energies, with a classical Monte Carlo", "program": "The DFT code and UppASD 6.0.2", "known_error": "On oxides and fluorides with a U it was mostly too low, and came within a quarter of the measured ordering temperature for 7 of 9 in our first test but only 1 of 11 in a second, where it gave 0.1 to 2 times the measured one, and it was far too high for a ferromagnetic iodide."}, "notes": ["These values belong to the calculated collinear order, which may well not be the real one, and another order would have others.", "The couplings are from the energies of collinear orders, with the relaxed crystal held. 23 runs were made, in cells of up to 72 atoms. The k-meshes have 12 to 24 points.", "The Curie–Weiss temperature is much rougher than an ordering temperature, and can have the wrong sign where couplings compete.", "With a U the couplings and magnons may still be too strong. Classical spins order too low, which can hide that in the temperature.", "The remaining notes are on the crystal's structure and ground state.", "r²SCAN+U can choose the wrong magnetic order, or give one to a crystal that really has none."], "caution": "Some of these results are doubtful; see the notes after them.", "values": {"neel_temperature_K": null}, "structure": {"cell": {"a": 5.088, "b": 9.118, "c": 8.843, "beta": 91.4}, "sites": [["Cu", "4a", 0, 0, 0], ["Zn", "4e", 0, 0.3217, 0.25], ["Co", "4e", 0, 0.653, 0.25], ["F", "8f", 0.1622, 0.1492, 0.3767], ["F", "8f", 0.1791, 0.4908, 0.3724], ["F", "8f", 0.1809, 0.1849, 0.8648]], "relaxed_in": "r²SCAN+U (U = 2.3 eV on Co)", "starting_structure": "a calculated one from the Alexandria database"}, "ground_state": {"method": "r²SCAN+U", "program": "dft", "energy_above_hull_meV_per_atom": 49, "magnetic_order": "antiferromagnetic", "kind_of_order_is_decided_in_this_method": false}, "notes_on_the_results": {"notes": ["This fit gave KCuF₃ five times its measured temperature, so with spins on Cu none of the figures below is given as a value.", "They are fitted to E = −Σ J e·e over pairs of unit vectors, so a positive J favours parallel spins. There are 16 couplings, out to 6.8 Å, which take in those of longer bonds. Of the couplings, 2 are too small to tell from none, and taken as none. The fit has no separate term for one bond within that reach, at 6.43 Å, so its coupling is either missing or taken in by others. The fit misses the energies by 0.01 meV per spin, where those energies span 22 meV per spin. The spins are Cu 1.0 and Co 3.0 μB, by the orders' net moments.", "The chief couplings in meV, each with the first atom's number of such neighbours and how their spins lie: Cu–Co −3.93 (2 at 3.61 Å, opposed), −6.57 (2 at 3.69 Å, opposed), +0.30 (2 at 3.86 Å, parallel), −0.02 (4 at 6.35 Å, parallel); Cu–Cu +0.03 (2 at 4.42 Å, parallel), +0.04 (2 at 5.09 Å, parallel), −0.04 (2 at 5.22 Å, opposed), +0.04 (2 at 5.22 Å, opposed), −0.45 (2 at 6.66 Å, parallel), +0.19 (4 at 6.80 Å, opposed); Co–Co −0.07 (2 at 5.22 Å, parallel), −0.01 (4 at 5.22 Å, opposed), −0.02 (2 at 5.45 Å, opposed).", "All of one atom's couplings add up to: Cu +20.0, Co +21.5 meV. In such a sum each counts as positive where it favours this order. In the model, parallel spins lie 21 meV per spin above this order, with the structure held.", "In the model this order is stable against every small turn, so no spiral, canting or other order lies lower.", "In a classical Monte Carlo (UppASD) it orders at 39 K, against 80 K in mean field. The Curie–Weiss temperature is −48 K for these classical spins.", "Magnons, by UppASD's linear spin-wave theory without anisotropy: their band is 42 meV wide, and long waves travel at 1.7 km/s in the fastest direction and 0.25 in the slowest.", "With the same couplings, quantum spins that all had one S would have mean-field and Curie–Weiss temperatures (S + 1)/S times as large as these classical ones. But the model's moments differ in size, and if the real spins do too, no such factor holds.", "The remaining notes are on the crystal's structure and ground state.", "The crystal's relaxation began in space group P-31c with 18 atoms in the primitive cell, and didn't keep that symmetry.", "The magnetic order is undecided, since the lowest states are too close to rank with confidence.", "The crystal has moments on Cu, which has no U, and in our tests on such compounds the gap in r²SCAN+U was typically a third of HSE06's."]}, "run_times": {"this_property": ["r²SCAN+U single point, 23 runs (spin-polarised): from 12 s (36 atoms, 24 k-points) to 58 s (72 atoms, 20 k-points) on 16 vCPUs (AMD EPYC), summing to 11 min.", "UppASD, classical Heisenberg Monte Carlo temperature scan with the model's ground state and spin waves (8 spins and 84 couplings per cell, supercells of some thousands of spins): 95 s on 16 vCPUs (AMD EPYC).", "Together these used 3.2 vCPU-hours."]}}